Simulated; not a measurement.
{"material": "amorphous Si₃₇Ta₃₄Hf₂₉ oxide", "nominal_atomic_percent": {"Hf": 9.15, "O": 68.45, "Si": 11.67, "Ta": 10.73}, "how_its_cells_were_made": "The learned potential PET-MAD-S 1.6 cooled 6 melts of about 100 atoms (starting temperature 4200 to 4500 K) at 93 to 99 K/ps, with its pressure corrected to DFT's, to 45% of their starting temperature, and then to 300 K in a few ps. VASP, in r²SCAN+rVV10 without spin, then relaxed each glass's atoms and volume at 0 K. Springs kept the hot anions from pairing. So fast a quench leaves more disorder than a real glass has, and the composition may really crystallise or unmix.", "cell": "Number 4 of 6. One cell's values scatter about the glass's.", "atoms_in_the_cell": {"Hf": 9, "O": 67, "Si": 12, "Ta": 10}, "structure": {"method": "A learned potential's quench, last relaxed in r²SCAN+rVV10 by our DFT code.", "cubic_cell_side_angstrom": 11.287, "positions_angstrom": {"Hf": [[4.2, 1.07, 5.75], [6.09, 7.31, 5.1], [4.51, 10.08, 3.26], [4.42, 4.52, 10.25], [2.95, 6.45, 2.63], [3.76, 4.39, 6.7], [1.17, 9.92, 2.9], [4.3, 7.14, 8.18], [2.91, 7.74, 5.36]], "O": [[10.25, 9.22, 10.24], [9.03, 1.05, 5.59], [0.01, 8.45, 3.44], [4.35, 7.25, 1.44], [6.06, 7.24, 9.03], [9.91, 11.09, 3.4], [4.68, 8.05, 6.38], [5.63, 5.44, 6.11], [0.66, 3.42, 1.25], [2.93, 6.25, 6.8], [7.6, 5.57, 4.55], [7.73, 3.07, 6.59], [3.24, 0.46, 7.41], [5.7, 5.47, 0.09], [2.75, 1.97, 1.67], [6.87, 0.68, 10.93], [6.74, 3.04, 3.77], [8.64, 7.14, 9.85], [6.66, 6.39, 2.4], [0.44, 4.42, 5.85], [0.2, 10.37, 1.25], [9.37, 1.79, 1.7], [3.37, 8.91, 8.6], [7.29, 9.46, 9.82], [7.42, 0.64, 2.95], [6.72, 7.89, 0.27], [0.87, 10.49, 8.72], [6.07, 0.78, 6.58], [5.06, 3.04, 5.8], [0.01, 6.93, 9.62], [9.7, 3.56, 11.21], [3.19, 6.48, 9.89], [5.86, 2.26, 1.48], [2.79, 8.64, 3.4], [2.8, 3.93, 11.15], [5.85, 8.84, 3.91], [8.3, 10.42, 7.24], [2.64, 2.68, 5.86], [4.33, 0.7, 11.28], [11.07, 3.05, 8.54], [11.07, 4.87, 3.23], [4.68, 4.99, 8.36], [2.9, 4.49, 2.42], [10.49, 6.6, 5.17], [9.56, 9.06, 5.3], [1.71, 9.09, 6.26], [1.67, 6.31, 4.37], [8.65, 10.48, 1.2], [10.48, 0.82, 10.43], [1.67, 8.95, 10.79], [1.07, 0.04, 4.24], [4.99, 0.95, 3.67], [2.39, 3.76, 8.09], [8.4, 1.73, 8.74], [8.73, 4.75, 2.21], [9.76, 8.28, 7.79], [5.45, 2.84, 10.2], [8.91, 7.35, 3.23], [2.93, 10.71, 1.91], [5.68, 10.15, 1.48], [3.82, 10.52, 5.07], [4.24, 6.6, 4.2], [1.84, 0.44, 10.93], [0.3, 1.39, 6.44], [1.51, 6.67, 1.13], [10.7, 2.48, 3.69], [7.47, 7.99, 6.38]], "Si": [[8.73, 8.93, 6.71], [5.82, 6.74, 1.07], [8.88, 0.38, 2.32], [10.06, 7.9, 4.28], [2.94, 0.63, 0.79], [7.19, 7.84, 9.95], [5.61, 1.67, 11.27], [2.28, 3.48, 1.32], [6.23, 1.74, 2.96], [9.99, 7.9, 9.34], [8.09, 5.97, 3.03], [0.26, 5.5, 4.61]], "Ta": [[1.04, 3.06, 6.98], [10.77, 0.98, 4.71], [7.85, 0.99, 7.03], [9.85, 2.4, 9.78], [7.05, 10.22, 0.29], [1.6, 7.16, 10.66], [2.33, 10.14, 7.68], [0.33, 10.54, 10.68], [10.23, 3.51, 1.99], [6.7, 3.98, 5.42]]}}, "density": {"method": "The volume that VASP's r²SCAN+rVV10 gave after the learned potential's quench.", "known_error": "It was 4% from the measured density (root mean square) in 45 oxide glasses and dense films.", "g_per_cm3": 5.57}, "thermal_conductivity": {"method": "Calculated by the harmonic theory of Allen and Feldman, in r²SCAN+rVV10 without spin, by our plane-wave PAW DFT code. That relaxed the cell's atoms again at its volume, to 0.003 eV/Å, and found its force constants by perturbation theory, at 500 eV and Γ. They were interpolated to 4×4×4 wavevectors, with the long-ranged forces of the Born charges. A mode's diffusivity sums its couplings to the others by the heat flux, and we gave that sum's delta function a Gaussian's standard deviation of 1.3 meV, which is four spacings of the lower half of the modes. The modes have Bose–Einstein statistics, and the structure is frozen at every temperature. Anharmonicity, the long free paths of sound waves, any electrons' heat and a film's interfaces are left out.", "known_error": "It usually reads low, and it failed its check on films. For about 55 bulk oxide glasses at room temperature, it gave a median 0.8 of the measured value, and 0.65 to 1.1 for eight in ten. About a quarter of those were measured as diffusivities, which we multiplied by our own heat capacities. For 19 oxide and nitride films the median was 0.8 too, but that range was 0.5 to 1.6, and it predicted the changes between one laboratory's films no better than assuming none. In–Zn and In–Ga–Zn oxides read 0.45 to 0.75, and no oxide of Hf or Zr could be checked. Other temperatures are nearly unchecked, and the cold values can be much lower still, as Si₃N₄'s was at 100 K.", "cautions": ["Some of these results are doubtful; see the notes after them."], "at_300_k_w_per_m_k": 0.553, "along_x_y_and_z_at_300_k_w_per_m_k": [0.566, 0.52, 0.574], "by_temperature_w_per_m_k": {"100 K": 0.306, "150 K": 0.399, "200 K": 0.465, "250 K": 0.515, "300 K": 0.553, "400 K": 0.607, "500 K": 0.641, "600 K": 0.664}, "notes_on_the_results": {"cautions": ["In this cell, some interpolated modes away from Γ are imaginary, and are left out."]}}, "dielectric_response": {"method": "Perturbation theory in r²SCAN+rVV10 by our DFT code, on a shifted 2×2×2 mesh, with the ions' part from the harmonic modes at Γ. One soft mode can dominate that part in a cell.", "known_error": "These weren't themselves checked against measurements. In 356 oxide cells both constants were a median 2% above those of a method in VASP, whose static constant erred by about 25% against measured oxides. That one was 1.6 to 1.8 times too high for five of nine films with much La or Zr, and only 0.4 to 0.6 of the four highest measured constants, those of Nb₂O₅, SrTa₂O₆, LaLuO₃ and a bismuth borate.", "electronic_dielectric_constant": 3.19, "static_dielectric_constant": 8.95, "mean_born_charges_e": {"Hf": 4.77, "O": -2.08, "Si": 3.63, "Ta": 5.28}}, "run_times": ["r²SCAN+rVV10 relaxation, perturbation theory with a field and Allen–Feldman sums in our DFT code (98 atoms): 555 s on 16 vCPUs (AMD EPYC)."]}